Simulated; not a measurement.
{"formula": "ErPt", "space_group": "Pnma", "property": "relaxed structure and formation energy", "method": {"name": "r²SCAN", "program": "our DFT code", "known_error": "On compounds of trivalent lanthanides with 4f in the core in our tests, it missed measured volumes by 1.5% and five formation enthalpies by 0.1 eV per atom on average. Its competing phases and elements may have used one too. Put on one zero, their energies agreed within 0.13 meV per atom in nine of ten, but about one magnetic run in fifty ended in another state."}, "notes": ["A learned potential took the relaxation's first steps, and DFT finished it. No distortion of lower symmetry was looked for, except any that an order of spins or orbitals brings, so the crystal may be unstable against one.", "The values with spin–orbit coupling rest on a further run, with no atom moved. All the others leave it out. In our tests on six compounds, our DFT code and VASP differed by 0.01 eV per atom on average in the coupling's effect on the formation energy. The coupling's change in the states at the Fermi level is from a coarse mesh of k-points, which in our tests left it up to 0.06 per eV per atom off.", "The hull is built from a list of measured and predicted phases of these elements, in the same method. Most of those were relaxed by a learned potential and then loosely by DFT, which in a few left the potential's cell as it was.", "The states at the Fermi level are averaged over about 0.1 eV.", "Er is calculated as trivalent, with its 4f electrons held in the core, so their moment and levels are left out. Its PAW file is pslibrary's, regenerated with an added f projector that was set by agreement with VASP.", "Its values with spin–orbit coupling are our DFT code's without it, plus the changes that VASP finds in r²SCAN, since our DFT code can't add it with our PAW files that hold 4f electrons in the core."], "structure": {"cell": {"a": 6.927, "b": 4.46, "c": 5.488}, "sites": [["Er", "4c", 0.1828, 0.25, 0.142], ["Pt", "4c", 0.0437, 0.25, 0.6567]], "relaxed_in": "r²SCAN", "before_relaxation": {"source": "a calculated one from the Materials Project", "space_group": "Pnma", "cell": {"a": 6.894, "b": 4.489, "c": 5.483}, "sites": [["Er", "4c", 0.1821, 0.25, 0.1412], ["Pt", "4c", 0.0435, 0.25, 0.6561]]}}, "values": {"formation_energy_eV_per_atom": -1.426, "energy_above_hull_meV_per_atom": 0, "band_gap_eV": 0.0, "states_at_fermi_level_per_eV_per_atom": 0.52, "unenhanced_sommerfeld_coefficient_mJ_per_K2_per_mol_of_atoms": 1.22, "density_g_per_cm3": 14.2, "volume_Å3_per_atom": 21.19, "magnetic_order_without_4f_moments": "none", "formation_energy_with_spin_orbit_eV_per_atom": -1.405, "band_gap_with_spin_orbit_eV": 0.0, "states_at_fermi_level_with_spin_orbit_per_eV_per_atom": 0.52, "dimensions_of_bonding": 3, "is_polar": false, "nearest_neighbours_Å": {"Er–Pt": 2.83}, "neighbours": {"Er": "7 Pt at 2.83 to 2.99 Å and 8 Er (6 at 3.66 and 2 at 3.72 Å)", "Pt": "7 Er at 2.83 to 2.99 Å and 2 Pt at 2.88 Å"}, "lowest_mixture_of_other_formulas": [{"formula": "Er5Pt4", "space_group": "Pnma", "share_of_atoms": 0.562, "formation_energy_eV_per_atom": -1.306, "structure_is_from": "the Materials Project"}, {"formula": "Er3Pt4", "space_group": "R-3", "share_of_atoms": 0.438, "formation_energy_eV_per_atom": -1.372, "structure_is_from": "the Materials Project"}], "energy_above_that_mixture_meV_per_atom": -92}, "measured": ["The measured enthalpy of formation is −1.23 ± 0.024 eV per atom, by direct synthesis calorimetry, taken here to be of the form with space group Pnma (Guo and Kleppa, International Journal of Materials Research, 1996).", "A measured enthalpy of formation is usually for about 298 K, and from the elements in their standard states. It includes zero-point motion and the heat that the compound and its elements take up from 0 K, which a calculated formation energy leaves out.", "Measured: formation enthalpy -1.23 eV/atom (powder, direct synthesis calorimetry).", "Measured: formation enthalpy -237 kJ/mol (powder, direct synthesis calorimetry)."], "notes_on_the_results": {"notes": ["The formation energy is relative to hcp Er (with weak ferromagnetic 5d moments in r²SCAN; another order or stacking of that metal may lie slightly lower) and fcc Pt.", "Another structure of this formula, one built by analogy with a form of CePt, in space group Cmcm, lies 11 meV per atom above the crystal.", "The relaxed crystal is itself among the listed phases, one from the Materials Project, and the Materials Project or the COD lists a sample in its space group.", "Formation energies here have false steps from one lanthanide to the next. The energy above the hull mostly cancels these steps. These calculations overstate the lanthanides' contraction. In our r²SCAN tests against measured cells, insulators' volumes were typically 2% too large with Pr or Nd and 1 to 2% too small with Dy to Tm, against 0.5% too large with Y, La or Lu.", "No lower state came from starting with parallel or opposed spins.", "In r²SCAN the crystal came out without moments, but a metal with much Er can have a lower state with weak 5d moments, as the element has. Its formation energy, and any height above the hull, would then be slightly too high."]}, "run_times": {"relaxation_and_ground_state": ["The learned potential PET-OMat, first guess at the structure, which DFT may not use (8 atoms): 9 s on 4 vCPUs (Intel Xeon).", "Our DFT code, r²SCAN single point, 10 runs (8 atoms): from 9 s (200 k-points, light settings) to 28 s (200 k-points, spin-polarised, light settings) on 4 vCPUs (AMD EPYC), summing to 2.8 min.", "Our DFT code, r²SCAN single point, 2 runs (16 atoms, 96 k-points, spin-polarised, light settings): 16 s each on 16 vCPUs (AMD EPYC).", "Our DFT code, r²SCAN relaxation (8 atoms, 240 k-points, 5 steps): 9 s on 16 vCPUs (AMD EPYC).", "Our DFT code, r²SCAN single point with band energies (8 atoms, 240 k-points, bands at 240 k-points): 8 s on 16 vCPUs (AMD EPYC)."]}}